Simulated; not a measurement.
{"subject": "InGaZnO₄ with Sb on 11.1% of the Ga sites (1.4×10²¹ cm⁻³)", "series": ["Dopants on 11.1% of the Ga sites of InGaZnO₄ (1.4×10²¹ cm⁻³)", "Sb on Ga in InGaZnO₄"], "host": {"name": "InGaZnO₄", "space_group": "R3m", "conventional_vectors_ang": {"a": [-1.655, 2.867, 0.0], "b": [3.311, 0.0, 0.0], "c": [0.0, 0.0, -25.765]}, "about": "Its lattice was relaxed beforehand in our DFT code, with r²SCAN. It's a crystal with its Ga and Zn in separate layers. Real IGZO has those mixed, and in transistors is mostly amorphous.", "conduction_edge_at": "Γ", "valence_edge_at": "0.33 of the way from Γ to Z"}, "cell": {"about": "One neutral dopant in a periodic cell with the undoped lattice, so the dopants form an ordered array, all of them substitutional, with no pairs, clusters or compensating defects. It doesn't show whether so much can be dissolved, or how much of it would be active in a real sample. In particular, one neutral dopant can't form a negative DX centre by taking another's electron.", "formula": "Zn9In9Ga8O36Sb", "nearest_dopants_apart_ang": 9.9, "vectors_ang": [[-4.966, 8.601, 0.0], [9.932, 0.0, 0.0], [4.966, -0.956, -8.588]]}, "structure": {"method": "r²SCAN in VASP 6.6.1 (our patched build), on a k-mesh of 3×3×3, through Γ, with our own optimiser. PBEsol first relaxed 6 starts with no symmetry in a cell of 63 atoms: the dopant on its site, with its neighbours moved out or in, with a bond broken in either of two ways, and shaken. r²SCAN then relaxed the lowest few there, each with the symmetry that it nearly had, and the best once more with no symmetry and a bond stretched. That search was repeated in a cell of 28 atoms, where free electrons cost more, and its best form, if new, was tried too. A form with less symmetry is taken only if it's lower by about 0.03 eV. In r²SCAN, a dopant whose valence differs from the replaced atom's began with a moment, and unless one is given lost it, or was lower without it. A hybrid's own relaxation, which wasn't run, might trap a carrier that this leaves free.", "known_error": "The search can miss a lower form for a dopant with two or more spare electrons. ", "site": "Ga site, beside 5 O", "point_group": "m", "dopant's_move_ang": 0.05, "bonds_ang": ["O 2.093", "O 2.100", "O 2.100", "O 2.130", "O 2.158"], "the_replaced_atom's_bonds_ang": ["O 1.911", "O 1.911", "O 1.911", "O 1.954", "O 1.971"], "atoms_near_the_dopant_ang": ["Sb 0.000 0.000 0.000", "O 0.000 -2.093 0.019", "O -1.823 1.043 0.017", "O 1.823 1.043 0.017", "O 0.000 -0.011 2.130", "O 0.000 -0.009 -2.158", "Zn -1.712 0.986 -2.526", "Zn 1.712 0.986 -2.526", "Zn 0.000 -1.989 -2.534", "Ga -1.670 2.911 0.055", "Ga 1.670 2.911 0.055", "Ga 3.363 -0.021 0.058", "Ga -3.363 -0.021 0.058", "Ga 1.689 -2.910 0.054", "Ga -1.689 -2.910 0.054", "In -1.669 0.956 3.129", "In 1.669 0.956 3.129", "In 0.000 -1.940 3.146", "O 0.000 3.822 0.022", "O 3.319 -1.925 0.033", "O -3.319 -1.925 0.033", "O 3.318 -0.022 -1.932", "O -3.318 -0.022 -1.932", "O -1.654 2.878 -1.932", "O 1.654 2.878 -1.932", "O 1.667 -2.883 -1.926", "O -1.667 -2.883 -1.926", "O -1.636 2.861 2.010", "O 1.636 2.861 2.010", "O 1.657 -2.863 2.012", "O -1.657 -2.863 2.012", "O 3.311 -0.015 2.016", "O -3.311 -0.015 2.016"], "other_forms": [{"energy_over_it_eV": 0.01, "site": "Ga site, beside 5 O", "point_group": "1", "keeps_the_site's_symmetry": false, "dopant's_move_ang": 0.35, "bonds_ang": ["O 1.991", "O 1.992", "O 2.088", "O 2.099", "O 3.055"]}], "notes": ["This cell's shape keeps only a mirror of the crystal's symmetry.", "Another site or form lies close, and the other methods might prefer it."]}, "lattice_strain": {"method": "r²SCAN in VASP 6.6.1 (our patched build): the doped cell's stress, less the undoped cell's and corrected for the plane waves' cutoff and the forces left on its atoms, over the host's stiffness. This is the strain that would free the cell, to first order, averaged over the dopant's orientations. It includes the free carriers' own effect. The bands below are at the undoped lattice, and the gap's further change is the undoped host's under this strain, in r²SCAN.", "known_error": "Against measured lattices, for 17 dopants in Si, Ge, diamond, GaAs, GaSb and two oxides, the median error in the strain over the dopants' density was 0.25 Å³, or 9%, with every sign right, which passed our check. In those oxides, Nb's in SrTiO₃ was 1% too large, and Sn's in In₂O₃ 37% too small. It has no layered host.", "mean_linear_strain_percent": 0.642, "by_axis_percent": {"across c": 0.708, "along c": 0.508}, "linear_strain_over_the_dopants'_density_ang3": 4.71, "gap's_further_change_eV": -0.071}, "bands": {"method": "Each method is a self-consistent run in VASP 6.6.1 (our patched build) on the structure above, with a Gaussian smearing of 0.08 eV and no spin–orbit coupling. Our own script unfolds its orbitals by projecting them on the host's Bloch states. A doped cell's band edge is where most of the weight of the host's edge state has gone, so the dopant's own states may lie in the gap beyond it. Where the dopant splits degenerate states, an edge or valley is the mean of those that fold onto one k-point of the cell. Changes are from the same cell with no dopant, and an edge's own shift is against the mean potential at the cores of the host's atoms beyond the dopant's neighbours. A share on an atom is that of the weight within all the atoms' spheres. Carriers count as free where over half of their orbital (or 35%, if that gives a whole number of them) lies on the host's few states nearest the edge, or nearly all on its nearest dozen, and the edge itself holds some. Two filled orbitals that share one such state evenly count as one. The plane waves reach 430 eV, with the PAW files Ga_d_GW, In_d_GW, O_GW, Sb_GW and Zn_GW. Levels are from the doped cell's valence edge, and their ranges are over the k-points that were run. The dopant's own are the states with over a quarter of their weight on it, within the energies that were looked at. For these levels, an edge that isn't well defined is taken as the undoped cell's, aligned by the potential at the cores, or, in a cell with no free carriers or partly filled band, as its lowest empty level, if that is higher.", "known_error": "Which of a dopant's carriers are bound, and its own levels, weren't checked against measurements, and one dopant in a cell can't be a mixture of charge states. Mo on 6.25% of In₂O₃'s In sites has no free electrons here in HSE06, though measured Mo-doped films have 2 to 5×10²⁰ cm⁻³. In our tests on F in ZnO and Al in Si, a cutoff of 620 eV with finer grids moved the meta-GGAs' change of gap, Fermi level and mass by at most 1%. For Al in 54 atoms of Si, a finer k-mesh moved HSE06's by 3%, 1% and under 1%. The array's shape matters. For 147 dopants in two shapes of cell, scaled to one concentration, r²SCAN's change of gap differed by a median of 0.012 eV (28% of it), and for one in ten by over 0.04 eV, or more than its own size. ", "HSE06, a screened hybrid": {"k_mesh": "2×2×2, shifted off Γ", "spin": "It was run without spin.", "outcome": "It gives no free carriers.", "undoped_gap_eV": 2.995, "conduction_edge": {"note": "It isn't well defined, since the dopant spreads its weight over levels that lie well apart.", "split_between": [{"shift_eV": -1.208, "weight_percent": 55}, {"shift_eV": 0.813, "weight_percent": 44}]}, "valence_edge": {"shift_eV": 0.003, "weight_kept_percent": 97, "on_the_dopant_percent": 0.2}, "gap_between_the_cell's_filled_and_empty_bands_at_the_k_points_run_eV": 1.478, "conduction_band_at_the_level_that_one_electron_for_each_dopant_would_reach": {"slope_over_the_undoped_band's": 0.92, "with_only_the_seven_nearest_put_down_to_the_array": 0.9, "with_the_array's_own_slowing": 0.67, "weight_kept_percent": 74, "on_the_dopant_percent": 5.3, "mostly_in_its_shell": "s", "on_the_replaced_atom_when_undoped_percent": 1.8}, "impurity_bands_in_the_gap": [{"range_at_its_few_k_points_eV": [1.78, 2.33], "on_the_dopant_percent": 32, "on_its_neighbours_percent": 48, "can_hold_electrons": 2}], "dopant's_own_levels": [{"shell": "s", "range_at_its_few_k_points_eV": [2.15, 2.33], "on_the_dopant_percent": 32}, {"shell": "p", "range_at_its_few_k_points_eV": [5.56, 5.79], "on_the_dopant_percent": 36}], "energies_looked_at_eV": [-1.1, 7.3], "notes": ["Its k-mesh is too coarse to give a wide band's mean level or filling, and may part one such band into several entries."]}, "r²SCAN, a meta-GGA": {"k_mesh": "5×5×5, through Γ", "spin": "It was run without spin.", "outcome": "It gives no free carriers.", "undoped_gap_eV": 1.749, "conduction_edge": {"note": "It isn't well defined, since the dopant spreads its weight over levels that lie well apart.", "split_between": [{"shift_eV": -0.708, "weight_percent": 69}, {"shift_eV": 0.961, "weight_percent": 30}]}, "valence_edge": {"shift_eV": 0.0, "weight_kept_percent": 97, "on_the_dopant_percent": 0.1}, "gap_between_the_cell's_filled_and_empty_bands_at_the_k_points_run_eV": 0.956, "impurity_bands_in_the_gap": [{"mean_eV": 1.61, "range_eV": [1.04, 1.75], "filled_percent": 100, "on_the_dopant_percent": 29, "on_its_neighbours_percent": 46, "can_hold_electrons": 2}], "dopant's_own_levels": [{"shell": "s", "lies": "in the gap", "mean_eV": 1.65, "range_eV": [1.46, 1.75], "filled_percent": 100, "on_the_dopant_percent": 30}, {"shell": "p", "lies": "in the conduction band", "mean_eV": 4.54, "range_eV": [4.34, 5.14], "filled_percent": 0, "on_the_dopant_percent": 34}], "energies_looked_at_eV": [-1.2, 6.2]}, "TASK, a meta-GGA made for band gaps": {"k_mesh": "5×5×5, through Γ", "spin": "It was run without spin.", "outcome": "It gives no free carriers.", "undoped_gap_eV": 2.671, "conduction_edge": {"note": "It isn't well defined, since the dopant spreads its weight over levels that lie well apart.", "split_between": [{"shift_eV": -1.146, "weight_percent": 51}, {"shift_eV": 0.721, "weight_percent": 48}]}, "valence_edge": {"shift_eV": 0.011, "weight_kept_percent": 98, "on_the_dopant_percent": 0.1}, "gap_between_the_cell's_filled_and_empty_bands_at_the_k_points_run_eV": 1.387, "impurity_bands_in_the_gap": [{"mean_eV": 1.89, "range_eV": [1.51, 1.99], "filled_percent": 100, "on_the_dopant_percent": 32, "on_its_neighbours_percent": 49, "can_hold_electrons": 2}], "dopant's_own_levels": [{"shell": "s", "lies": "in the gap", "mean_eV": 1.89, "range_eV": [1.51, 1.99], "filled_percent": 100, "on_the_dopant_percent": 32}, {"shell": "p", "lies": "in the conduction band", "mean_eV": 5.28, "range_eV": [5.03, 5.64], "filled_percent": 0, "on_the_dopant_percent": 36}], "energies_looked_at_eV": [-1.2, 6.9]}, "LAK, a meta-GGA made for gaps and bonding": {"k_mesh": "5×5×5, through Γ", "spin": "It was run without spin.", "outcome": "It gives no free carriers.", "undoped_gap_eV": 1.981, "conduction_edge": {"note": "It isn't well defined, since the dopant spreads its weight over levels that lie well apart.", "split_between": [{"shift_eV": -0.764, "weight_percent": 66}, {"shift_eV": 0.926, "weight_percent": 33}]}, "valence_edge": {"shift_eV": 0.001, "weight_kept_percent": 97, "on_the_dopant_percent": 0.1}, "gap_between_the_cell's_filled_and_empty_bands_at_the_k_points_run_eV": 1.032, "impurity_bands_in_the_gap": [{"mean_eV": 1.74, "range_eV": [1.22, 1.87], "filled_percent": 100, "on_the_dopant_percent": 31, "on_its_neighbours_percent": 46, "can_hold_electrons": 2}], "dopant's_own_levels": [{"shell": "s", "lies": "in the gap", "mean_eV": 1.75, "range_eV": [1.42, 1.87], "filled_percent": 100, "on_the_dopant_percent": 31}, {"shell": "p", "lies": "in the conduction band", "mean_eV": 4.84, "range_eV": [4.59, 5.41], "filled_percent": 0, "on_the_dopant_percent": 34}], "energies_looked_at_eV": [-1.2, 6.4]}, "agreement": "The methods agree on the number of free carriers."}, "run_times": ["PBEsol relaxation of a doped cell in VASP, 12 runs (28 to 63 atoms): 69 to 556 s each on 8 vCPUs (AMD EPYC).", "r²SCAN relaxation of a doped cell in VASP, 9 runs (28 to 63 atoms): 1,179 to 5,330 s each on 32 vCPUs (AMD EPYC, Intel Xeon).", "r²SCAN relaxation of a doped cell in VASP, 4 runs (28 atoms): 841 to 3,707 s each on 16 vCPUs (AMD EPYC).", "r²SCAN bands of the doped cell in VASP (63 atoms): 1,922 s on 32 vCPUs (AMD EPYC).", "r²SCAN stress of the doped cell in VASP (63 atoms): 6,882 s on 32 vCPUs (AMD EPYC).", "r²SCAN stress of the undoped cell in VASP (63 atoms): 3,792 s on 32 vCPUs (AMD EPYC).", "r²SCAN bands of the undoped cell in VASP (63 atoms): 2,263 s on 32 vCPUs (AMD EPYC).", "r²SCAN bands of the undoped cell with carriers in a uniform background in VASP (63 atoms): 2,370 s on 32 vCPUs (AMD EPYC).", "TASK bands of the doped cell in VASP (63 atoms): 4,991 s on 32 vCPUs (AMD EPYC).", "TASK bands of the undoped cell in VASP (63 atoms): 3,520 s on 32 vCPUs (AMD EPYC).", "LAK bands of the doped cell in VASP (63 atoms): 3,049 s on 32 vCPUs (AMD EPYC).", "LAK bands of the undoped cell in VASP (63 atoms): 1,437 s on 32 vCPUs (Intel Xeon).", "LAK bands of the undoped cell with carriers in a uniform background in VASP (63 atoms): 2,678 s on 32 vCPUs (AMD EPYC).", "HSE06 bands of the doped cell in VASP (63 atoms): 9,082 s on 32 vCPUs (AMD EPYC).", "HSE06 bands of the undoped cell in VASP (63 atoms): 5,249 s on 32 vCPUs (AMD EPYC).", "HSE06 bands of the undoped cell with carriers in a uniform background in VASP (63 atoms): 11,354 s on 32 vCPUs (Intel Xeon)."]}